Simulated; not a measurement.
{"formula": "Ca2MnTiO6", "space_group": "I4/m", "property": "dielectric response", "method": {"name": "r²SCAN+U (U = 1.7 eV on Mn and 1.4 eV on Ti) finite displacements for the vibrations and the Born charges, by forces and Berry phases, and HSE06 perturbation theory for the electronic permittivity, at 0 K, in its magnetic order", "program": "dft", "known_error": "In our tests of this method on magnetic insulators in which HSE06 gave a value, most of them with a U, the electronic permittivity was typically 5% from the measured one (12 crystals, whose mean errors reached 10%), and the static one typically 7% (15, many measured at room temperature, whose mean errors reached 21%)."}, "notes": ["Perturbation theory here doesn't take r²SCAN with spin, so the electronic permittivity is HSE06's, on the same structure.", "The indices and the reflectance, at normal incidence, hold well below the gap and above the vibrations, and the polarisability is by Clausius and Mossotti's relation. A single permittivity is a mean over directions, and the single index and the reflectance follow from the mean electronic permittivity. The principal indices are listed lowest first, and the birefringence is their spread.", "Tensors have x along a and y in the plane of a and b, and a Born tensor is that of the atom at its site's listed position, with a row for each direction of the field. An element's sites are numbered in the structure's order.", "The listed frequencies are harmonic, at Γ and transverse, with each degenerate set given once, and a negative one is imaginary. Stability away from Γ wasn't calculated.", "The remaining notes are on the crystal's structure and ground state.", "A real form can lie above another if it is made at high pressure or temperature. DFT can also misrank two forms, as r²SCAN puts rutile above anatase, and hcp Co above bcc.", "In our tests on oxides, the gap in r²SCAN with a U missed measured ones by 0.5 eV on average, and was about as often too wide as too narrow.", "r²SCAN+U can choose the wrong magnetic order, or give one to a crystal that really has none."], "caution": "The crystal's structure or ground state is in some doubt; see the notes after the results.", "structure": {"cell": {"a": 5.294, "c": 7.662}, "sites": [["Ca", "4d", 0, 0.5, 0.25], ["Mn", "2a", 0, 0, 0], ["Ti", "2b", 0, 0, 0.5], ["O", "4e", 0, 0, 0.2463], ["O", "8h", 0.1928, 0.2999, 0]], "relaxed_in": "r²SCAN+U (U = 1.7 eV on Mn and 1.4 eV on Ti)", "starting_structure": "a calculated one from the Open Quantum Materials Database"}, "values": {"static_permittivity": null, "electronic_permittivity": 5.71, "ionic_permittivity": null, "refractive_index": 2.39, "principal_refractive_indices": [2.383, 2.394, 2.394], "birefringence": 0.012, "reflectance_below_the_gap": 0.168, "electronic_polarisability_Å3_per_formula_unit": 15.7, "static_permittivity_tensor": null, "electronic_permittivity_tensor": [[5.73, 0, 0], [0, 5.73, 0], [0, 0, 5.68]], "born_charges_e": [{"site": "Ca", "mean": 2.47, "tensor": [[2.4, 0, 0], [0, 2.4, 0], [0, 0, 2.62]]}, {"site": "Mn", "mean": 5.48, "tensor": [[5.5, 0.58, 0], [-0.58, 5.5, 0], [0, 0, 5.44]]}, {"site": "Ti", "mean": 7.35, "tensor": [[7.34, -1.04, 0], [1.04, 7.34, 0], [0, 0, 7.38]]}, {"site": "O1", "mean": -2.93, "tensor": [[-1.66, 0.01, 0], [-0.01, -1.66, 0], [0, 0, -5.46]]}, {"site": "O2", "mean": -2.98, "tensor": [[-3.64, -1.68, 0], [-1.89, -3.52, 0], [0, 0, -1.78]]}], "infrared_active_frequencies_cm-1": [166, 239, 259, 279, 294, 438, 440, 554, 575], "permittivity_that_each_adds": null, "other_optical_frequencies_cm-1": [-95, 202, 224, 275, 338, 455, 462, 581, 590, 829], "highest_polar_longitudinal_frequency_cm-1": 835}, "ground_state": {"method": "r²SCAN+U", "program": "dft", "energy_above_hull_meV_per_atom": 13, "magnetic_order": "antiferromagnetic"}, "notes_on_the_results": {"notes": ["The static permittivity is too unsure to count as a result. A vibration at Γ is imaginary, at 95i cm⁻¹, so in r²SCAN+U the crystal would distort, unless zero-point motion or heat holds it. The ions' response holds only at a minimum. As calculated, the static permittivity would be 52.4 in the plane of a and b and 37.3 along c, with a mean of 47.4.", "The lowest optical vibration's kinetic energy is 92% O, and the highest one's 100% O.", "By site, the lowest vibration's kinetic energy is 54% O1 and 38% O2.", "The structure's symmetry forbids piezoelectricity.", "For comparison, the crystal was relaxed again and calculated wholly in PBEsol, with a U of 3.9 eV on Mn. Its volume there is 1.0% smaller. Its gap on the k-mesh is then 1.42 eV. That gives a mean electronic permittivity of 7.22 and no firm static one, with the lowest vibration at 98i cm⁻¹. That relaxation, and any run in PBEsol with phonons or Berry phases, count in this record's times, but not in its values.", "The remaining notes are on the crystal's structure and ground state.", "The crystal lies 13 meV per atom above another structure of this formula, one from the Materials Project in space group P2_1/c."]}, "run_times": {"this_property": ["r²SCAN+U finite-difference Γ-point phonons with their ground state (20 atoms, 64 k-points, spin-polarised): 4.0 min on 16 vCPUs (Intel Xeon).", "r²SCAN+U single point with Berry-phase polarisation, 14 runs (20 atoms, 144 k-points, spin-polarised): 11 to 63 s each on 16 vCPUs (Intel Xeon), summing to 7.3 min.", "HSE06 single point (20 atoms, 36 k-points, spin-polarised): 20 s on 16 vCPUs (Intel Xeon).", "HSE06 DFPT permittivity and Born charges with their ground state (20 atoms, 36 k-points, further k-points of its own for the field's response, spin-polarised): 5.0 min on 32 vCPUs (Intel Xeon).", "PBEsol+U single point, 2 runs (20 atoms, spin-polarised): 10 s (36 k-points) and 23 s (200 k-points) on 4 vCPUs (Intel Xeon).", "PBEsol+U relaxation (20 atoms, 36 k-points, spin-polarised, 5 steps): 16 s on 4 vCPUs (Intel Xeon).", "PBEsol+U single point with band energies, 2 runs (20 atoms, 200 k-points, spin-polarised): 25 s (bands at 46 k-points) and 33 s (bands at 3 k-points) on 16 vCPUs (Intel Xeon).", "PBEsol+U DFPT Γ-point phonons, permittivity and Born charges with their ground state (20 atoms, 100 k-points, further k-points of its own for the field's response, spin-polarised): 4.5 min on 16 vCPUs (Intel Xeon).", "Together these used 7.2 vCPU-hours."]}}